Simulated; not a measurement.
{"formula": "BaGe2O5", "space_group": "Cmce", "property": "point defect", "of": {"defect": "interstitial H"}, "method": {"name": "r²SCAN supercell at one k-point, searched from several starting structures in PBEsol, corrected for its size, and set against HSE06's band edges", "program": "VASP 6.6.1, with our DFT code for the band edges and the permittivity, and pydefect 0.10.1 for the correction", "known_error": "Hydrogen's levels were 0.07 eV from measured ones on average in eight semiconductors, though in wide gaps it came out deep where a shallow state is also seen; formation energies were 0.5 eV off for Schottky and Frenkel pairs, nearly all in halides, and a like calculation of neutral oxygen vacancies was 0.8 eV off."}, "notes": ["Charges from +1 to −1 were calculated, in a supercell of 96 atoms whose images lie 9.7 Å apart. There, at one mean-value k-point, away from Γ, VASP relaxed eleven defect structures with PBEsol, and then, with r²SCAN, the best at each charge that the defect held. A relaxation stops, often at its first step in the second functional, once it is predicted to gain under 4 meV more in the first or 8 meV in the second, and that gain is counted. One that runs out of steps may have up to 50 meV left. The size correction (after Kumagai and Oba) uses a static permittivity of 11.1 to 14.9 by axis.", "The remaining notes are on the crystal's structure and ground state.", "The measured crystal that matches it was made under high pressure, and may be only metastable at normal pressure.", "The gap in r²SCAN is typically 20 to 30% too narrow, by our tests."], "caution": "Some of these results are doubtful; see the notes after them.", "values": {"host_band_gap_eV": 3.91, "stable_charges": [1, -1], "further_charges_may_be_stable": true, "transition_levels": [{"charges": "+1/-1", "above_valence_band_eV": 3.88, "below_conduction_band_eV": 0.03}], "formation_energy_with_fermi_level_at_valence_band_top_eV": {"+1": -2.39, "-1": 5.36}, "formation_energy_with_fermi_level_in_mid_gap_eV": -0.44, "growth_for_these_energies": {"favours_the_defect": "most", "chemical_potentials_from_elements_at_0_K_eV": {"H": -0.71}, "in_equilibrium_with": ["H₂ gas at 1000 K and 1 bar"]}}, "structure": {"cell": {"a": 5.546, "b": 9.874, "c": 14.359}, "sites": [["Ba", "8f", 0, 0.1629, 0.0806], ["Ge", "8f", 0, -0.0041, 0.359], ["Ge", "8f", 0, 0.1721, 0.8176], ["O", "8e", 0.25, 0.2536, 0.25], ["O", "8f", 0, -0.0055, 0.2386], ["O", "8f", 0, 0.1676, 0.3989], ["O", "16g", 0.2437, 0.0903, 0.9063]], "relaxed_in": "r²SCAN", "starting_structure": "a measured one from the Crystallography Open Database"}, "ground_state": {"method": "r²SCAN", "program": "our DFT code", "energy_above_hull_meV_per_atom": 29, "magnetic_order": "none"}, "notes_on_the_results": {"notes": ["Aligned by the mean electrostatic potential, HSE06's valence-band top lies 0.86 eV below r²SCAN's, and its conduction-band bottom 0.31 eV above r²SCAN's, whose gap is 2.74 eV with the supercell's settings. Unless it is said below, a deep level stays put while those edges move, so its depth changes by that edge's shift.", "The level (+1/−1) takes more than one electron at once, but there the charge 0 lies 0.01 eV higher by a hydrogen-like estimate, so near that a negative U isn't shown.", "At a charge of +1, it has 1 O at 1.01 Å. At a charge of −1, it has 2 Ge at 1.76 Å.", "H₂ is taken as no richer than at 1000 K and 1 bar, and all else is at 0 K. Steam and hydrogen's other gaseous compounds are counted only as solids at 0 K, so in a crystal that hydrogen reduces easily the true formation energy is higher. With the Fermi level less than 2.39 eV above the valence-band top its energy is below zero, so it would form until it had pushed the Fermi level back.", "The level (+1/−1) lies inside r²SCAN's own conduction band, and would leave the gap if it moved with that edge to HSE06's. The level (+1/−1) lies so near the conduction-band bottom that the charge −1 may not be stable. Only its likeliest places were calculated, so a lower one may have been missed. Only the nearest neighbours are listed, so longer bonds may be left out. HSE06 often makes so wide a gap too narrow, by a few tenths of an eV or, in the widest, by over 2 eV, so levels may lie further from one edge or both than is given, and one just inside the true gap may be missed. The edges' error also passes into the formation energies of charged states, and of those with a shallow or localised carrier."]}, "run_times": {"this_property": ["Our DFT code, r²SCAN single point (32 atoms, 32 k-points): 18 s on 4 vCPUs (AMD EPYC).", "Our DFT code, HSE06 single point (32 atoms, 32 k-points): 2.7 min on 16 vCPUs (AMD EPYC).", "Our DFT code, r²SCAN single point with band energies (32 atoms, 54 k-points, bands at 4 k-points): 33 s on 4 vCPUs (AMD EPYC).", "Our DFT code, r²SCAN DFPT Γ-point phonons, permittivity and Born charges with their ground state (32 atoms, 50 k-points, further k-points of its own for the field's response): 3.4 min on 16 vCPUs (AMD EPYC).", "pydefect, finite-size charge corrections, 17 runs: 2 to 3 s each on 4 vCPUs (AMD EPYC), summing to 36 s.", "Its runs, timed or not, include those on the perfect crystal, and any on an element, but not those behind its hull of competing phases."]}}